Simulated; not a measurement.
{"formula": "KEuSiS4", "space_group": "P2_1", "property": "phonon spectrum", "method": {"name": "harmonic phonons by finite displacements in r²SCAN", "program": "The DFT code for the forces and phonopy 4.13 for the interpolation, with our own scripts for the force constants and sums", "known_error": "In our tests on crystals that r²SCAN makes magnetic metals, the highest optical frequency at Γ, without any longitudinal shift, was typically 4% from the measured one and at worst 19% (12 crystals), but it gave a stable ferromagnet (hcp Co) a large imaginary mode in two programs."}, "notes": ["The force constants are from frozen waves at 8 distinct wavevectors, on a superlattice that is at least 13 Å across. The softest waves were calculated again with more k-points.", "The electrons are smeared by 0.15 eV, which weakens any anomaly that comes from the Fermi surface.", "The sums over the modes are given whether or not the crystal survives to each temperature, and leave out anharmonicity, thermal expansion, the electrons' part and the spins' part.", "The k-points can move a metal's low modes far: in our tests a denser mesh raised one by half in one metal, and made a large imaginary one real in another.", "An instability that the Fermi surface causes between the calculated wavevectors could be missed, as could a weak one to a uniform strain.", "The Debye temperature is that of a Debye spectrum with the same mean frequency, and can lie far from the usual one, which rests on the sound waves.", "The dispersion's lines are in the reciprocal axes of the conventional cell, and run from Γ up to the wave that doubles the primitive cell. A point with * is interpolated, which is least sure for the lowest branches, and can make a real mode imaginary.", "Wavevectors q are in the reciprocal axes of the conventional cell.", "The remaining notes are on the crystal's structure and ground state.", "r²SCAN puts Eu's filled 4f levels too high, which narrows the gap of a compound of divalent Eu or closes it, and its volume can be 5% too small. It also binds trivalent Eu too weakly, by about 0.6 eV for each Eu atom beyond its usual error, in our test against measurement.", "Beside the open 4f shell of trivalent Ce, Eu or Yb, the gap in r²SCAN usually opens at the 4f levels, and was 4 to 8 times too narrow in our tests on five oxides.", "r²SCAN can choose the wrong magnetic order, or give one to a crystal that really has none."], "caution": "Some of these results are doubtful; see the notes after them.", "values": {"has_imaginary_modes": false, "highest_frequency_cm-1": 546, "optical_frequencies_at_gamma_cm-1": [67, 68, 69, 78, 80, 84, 84, 100, 105, 110, 120, 120, 129, 132, 135, 141, 146, 155, 162, 172, 176, 190, 202, 213, 222, 238, 244, 256, 258, 260, 267, 398, 399, 499, 500, 513, 516, 535, 536], "frequencies_at_zone_boundary_cm-1": {"q = (0, 0, 1/2)": [23, 27, 46, 62, 62, 76, 79, 80, 84, 85, 101, 103, 111, 113, 119, 128, 130, 137, 143, 147, 156, 162, 173, 174, 191, 202, 213, 222, 236, 246, 257, 258, 258, 268, 397, 399, 500, 501, 513, 518, 534, 537], "q = (1/2, 0, 1/2)": [41, 43, 53, 54, 69, 73, 78, 83, 84, 86, 101, 103, 111, 112, 112, 126, 137, 137, 146, 147, 147, 154, 174, 178, 194, 198, 218, 222, 237, 240, 258, 261, 265, 266, 396, 398, 500, 501, 510, 515, 538, 543], "q = (0, 1/2, 0)": [44, 44, 52, 52, 69, 69, 70, 70, 81, 81, 106, 106, 115, 115, 130, 130, 134, 134, 149, 149, 169, 169, 180, 180, 199, 199, 217, 217, 238, 238, 257, 257, 262, 262, 395, 395, 502, 502, 520, 520, 537, 537], "q = (0, 1/2, 1/2)": [47, 47, 54, 54, 68, 68, 74, 74, 80, 80, 108, 108, 115, 115, 126, 126, 134, 134, 149, 149, 168, 168, 179, 179, 201, 201, 218, 218, 238, 238, 257, 257, 260, 260, 395, 395, 502, 502, 522, 522, 538, 538], "q = (1/2, 0, 0)": [50, 52, 56, 57, 69, 70, 77, 80, 81, 84, 99, 106, 108, 112, 117, 126, 134, 136, 146, 146, 149, 153, 171, 179, 193, 199, 219, 223, 235, 241, 256, 262, 265, 266, 397, 398, 500, 501, 511, 515, 536, 546], "q = (1/2, 1/2, 1/2)": [54, 54, 62, 62, 67, 67, 74, 74, 89, 89, 107, 107, 110, 110, 120, 120, 136, 136, 149, 149, 168, 168, 182, 182, 200, 200, 222, 222, 234, 234, 258, 258, 264, 264, 393, 393, 504, 504, 516, 516, 543, 543], "q = (1/2, 1/2, 0)": [55, 55, 57, 57, 68, 68, 78, 78, 88, 88, 106, 106, 112, 112, 119, 119, 136, 136, 148, 148, 168, 168, 181, 181, 201, 201, 222, 222, 234, 234, 258, 258, 264, 264, 393, 393, 504, 504, 516, 516, 544, 544]}, "dispersion_cm-1": {"(ζ, 0, 0)": {"ζ = 0": [0, 0, 0, 67, 68, 69, 78, 80, 84, 84, 100, 105, 110, 120, 120, 129, 132, 135, 141, 146, 155, 162, 172, 176, 190, 203, 213, 222, 238, 244, 256, 257, 260, 267, 398, 399, 499, 500, 513, 516, 535, 536], "ζ = 1/4*": [27, 29, 49, 68, 68, 71, 75, 78, 80, 86, 98, 107, 110, 116, 119, 126, 131, 137, 144, 147, 151, 157, 172, 177, 192, 200, 216, 223, 236, 242, 256, 260, 263, 267, 397, 398, 499, 501, 512, 515, 535, 542], "ζ = 1/2": [50, 52, 56, 57, 69, 70, 77, 80, 81, 84, 99, 106, 108, 112, 117, 126, 134, 136, 146, 146, 149, 153, 171, 179, 193, 199, 219, 223, 235, 241, 256, 262, 265, 266, 397, 398, 500, 501, 511, 515, 536, 546]}, "(0, ζ, 0)": {"ζ = 0": [0, 0, 0, 67, 68, 69, 78, 80, 84, 84, 100, 105, 110, 120, 120, 129, 132, 135, 141, 146, 155, 162, 172, 176, 190, 203, 213, 222, 238, 244, 256, 257, 260, 267, 398, 399, 499, 500, 513, 516, 535, 536], "ζ = 1/4*": [22, 28, 43, 63, 68, 69, 71, 76, 81, 85, 104, 106, 110, 119, 123, 131, 131, 137, 146, 147, 161, 168, 172, 177, 194, 201, 214, 221, 238, 242, 256, 258, 260, 265, 396, 397, 501, 501, 516, 518, 536, 537], "ζ = 1/2": [44, 44, 52, 52, 69, 69, 70, 70, 81, 81, 106, 106, 115, 115, 130, 130, 134, 134, 149, 149, 169, 169, 180, 180, 199, 199, 217, 217, 238, 238, 257, 257, 262, 262, 395, 395, 502, 502, 520, 520, 537, 537]}, "(0, 0, ζ)": {"ζ = 0": [0, 0, 0, 67, 68, 69, 78, 80, 84, 84, 100, 105, 110, 120, 120, 129, 132, 135, 141, 146, 155, 162, 172, 176, 190, 203, 213, 222, 238, 244, 256, 257, 260, 267, 398, 399, 499, 500, 513, 516, 535, 536], "ζ = 1/4*": [16, 18, 31, 64, 66, 73, 78, 81, 82, 85, 100, 104, 111, 116, 120, 129, 130, 136, 142, 146, 155, 162, 172, 175, 190, 202, 213, 222, 237, 245, 256, 257, 259, 268, 398, 399, 500, 500, 513, 517, 534, 537], "ζ = 1/2": [23, 27, 46, 62, 62, 76, 79, 80, 84, 85, 101, 103, 111, 113, 119, 128, 130, 137, 143, 147, 156, 162, 173, 174, 191, 202, 213, 222, 236, 246, 257, 258, 258, 268, 397, 399, 500, 501, 513, 518, 534, 537]}}, "density_of_states": {"bin_width_cm-1": 40, "percent_of_modes": [2, 17, 16, 15, 10, 10, 11, 0, 0, 5, 0, 0, 9, 5]}, "mean_frequency_cm-1": 210, "mean_frequency_by_element_cm-1": {"K": 89, "Eu": 95, "Si": 382, "S": 226}, "debye_temperature_of_the_mean_frequency_K": 403, "widest_gap_cm-1": 125, "branch_groups": [{"branches": 10, "range_cm-1": [0, 90], "kinetic_energy_percent": {"Eu": 38, "K": 36, "S": 22}}, {"branches": 14, "range_cm-1": [97, 182], "kinetic_energy_percent": {"S": 61, "K": 17, "Eu": 13}}, {"branches": 2, "range_cm-1": [190, 203], "kinetic_energy_percent": {"S": 91}}, {"branches": 2, "range_cm-1": [213, 223], "kinetic_energy_percent": {"S": 89}}, {"branches": 2, "range_cm-1": [234, 246], "kinetic_energy_percent": {"S": 89}}, {"branches": 4, "range_cm-1": [256, 268], "kinetic_energy_percent": {"S": 89, "Si": 10}}, {"branches": 2, "range_cm-1": [393, 399], "kinetic_energy_percent": {"S": 100}}, {"branches": 2, "range_cm-1": [499, 504], "kinetic_energy_percent": {"Si": 60, "S": 39}}, {"branches": 2, "range_cm-1": [510, 522], "kinetic_energy_percent": {"Si": 61, "S": 38}}, {"branches": 2, "range_cm-1": [534, 546], "kinetic_energy_percent": {"Si": 63, "S": 36}}], "zero_point_energy_meV_per_atom": 39.1, "vibrational_free_energy_meV_per_atom": {"50 K": 38, "100 K": 34, "200 K": 15, "298 K": -13, "600 K": -143, "1000 K": -373}, "vibrational_entropy_J_per_K_mol_atoms": {"50 K": 4.3, "100 K": 11.8, "200 K": 23.8, "298 K": 32.3, "600 K": 48.7, "1000 K": 61.2}, "isochoric_heat_capacity_J_per_K_mol_atoms": {"50 K": 7.5, "100 K": 14.3, "200 K": 20.1, "298 K": 22.3, "600 K": 24.2, "1000 K": 24.7}, "isochoric_specific_heat_at_298_K_J_per_g_K": 0.449, "mean_on_site_force_constant_N_per_m": {"K": 20, "Eu": 104, "Si": 295, "S": 127}, "rms_displacement_along_one_axis_at_298_K_Å": {"K": 0.178, "Eu": 0.112, "Si": 0.109, "S": 0.124}, "rms_displacement_along_one_axis_at_0_K_Å": {"K": 0.073, "Eu": 0.039, "Si": 0.051, "S": 0.058}, "rms_displacement_by_axis_at_298_K_Å": {"K": {"a": 0.191, "b": 0.193, "c": 0.139}, "Eu": {"a": 0.1, "b": 0.114, "c": 0.117}, "Si": {"a": 0.1, "b": 0.108, "c": 0.114}, "S": {"a": 0.117, "b": 0.13, "c": 0.125}}}, "structure": {"cell": {"a": 6.569, "b": 6.721, "c": 8.583, "beta": 107.27}, "sites": [["K", "2a", 0.2308, 0, 0.4341], ["Eu", "2a", 0.2665, 0.0304, 0.9449], ["Si", "2a", 0.2822, 0.482, 0.1807], ["S", "2a", 0.0856, 0.4328, 0.9378], ["S", "2a", 0.0894, 0.4787, 0.3373], ["S", "2a", 0.4833, 0.7539, 0.772], ["S", "2a", 0.4654, 0.7469, 0.2064]], "relaxed_in": "r²SCAN", "starting_structure": "a measured one from the Crystallography Open Database"}, "ground_state": {"method": "r²SCAN", "program": "dft", "energy_above_hull_meV_per_atom": 0, "magnetic_order": "ferromagnetic", "kind_of_order_is_decided_in_this_method": false}, "notes_on_the_results": {"notes": ["The zone's boundary is listed only where a wave doubles the cell. The softest mode there has 52% of its kinetic energy on Eu and 37% on S, and moves the atoms mostly along b.", "It's calculated as a metal, without LO–TO splitting, so if the real crystal has a gap, the top of each band of modes may be too low.", "The forces are those of its calculated ferromagnetic order at 0 K.", "The remaining notes are on the crystal's structure and ground state.", "Its Eu has a moment of about 6 μB, which marks it as trivalent, or nearly so. The real trivalent ion has no moment in its ground state, since its orbital moment, which is left out here, cancels its spin. r²SCAN also puts its one empty majority-spin 4f level at or just above the Fermi level, which closes any real gap or makes it far too narrow.", "The magnetic order is undecided, since the lowest states are too close to rank with confidence."]}, "run_times": {"this_property": ["r²SCAN single point, 212 runs (spin-polarised): from 28 s (14 atoms, 128 k-points) to 2.9 min (28 atoms, 120 k-points) on 16 vCPUs (AMD EPYC), summing to 4.2 h.", "phonopy, phonon spectrum and thermal properties from given force constants (14 atoms): 2 s on 4 vCPUs (AMD EPYC).", "phonopy, phonon density of states from given force constants (14 atoms): 2 s on 4 vCPUs (AMD EPYC).", "phonopy, phonon dispersion from given force constants (14 atoms): 1 s on 4 vCPUs (AMD EPYC).", "Together these used 68 vCPU-hours."]}}